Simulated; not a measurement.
{"formula": "BaY2AgAu2In3", "space_group": "Amm2", "property": "Bader charges", "method": {"name": "r²SCAN, with Bader's analysis of the density", "program": "our DFT code", "known_error": "In our tests on over 100 crystals, our DFT code's and VASP's mean charges of an element differed by 0.01 e in the median, and by about 0.3 e at most, in perchlorates, where our DFT code's match a calculation with all the electrons."}, "notes": ["Sites are numbered by element in the order of the structure's list, and are given only where an element's atoms differ by 0.05 e or more.", "A Bader charge is not an oxidation state: in a salt it's usually smaller, and in an alloy it also counts how the atoms share the space.", "Our own script averages the atoms' charges, and gives any maximum of the density on a bond between two like atoms of a non-metal or metalloid to those atoms.", "Electrons between the atoms, as in an electride, count as an atom's unless the density has a maximum there.", "The values leave out spin–orbit coupling."], "values": {"mean_charges_e": {"Ba": 1.17, "Y": 1.72, "Ag": -0.81, "Au": -1.56, "In": -0.22}, "charges_of_unlike_sites_e": {"In1": -0.28, "In2": -0.19}, "mean_basin_volumes_Å3": {"Ba": 24.8, "Y": 17.1, "Ag": 23.5, "Au": 31.1, "In": 26.5}}, "structure": {"cell": {"a": 3.944, "b": 14.13, "c": 8.046}, "sites": [["Ba", "2a", 0, 0, 0], ["Y", "4d", 0, 0.2026, 0.3788], ["Ag", "2a", 0, 0, 0.5844], ["Au", "4e", 0.5, 0.1804, 0.0834], ["In", "2b", 0.5, 0, 0.3418], ["In", "4e", 0.5, 0.1326, 0.7101]], "relaxed_in": "r²SCAN", "starting_structure": "a calculated one from the Open Quantum Materials Database"}, "ground_state": {"method": "r²SCAN", "program": "our DFT code", "energy_above_hull_meV_per_atom": 91, "magnetic_order": "none"}, "run_times": {"this_property": ["Our DFT code, r²SCAN single point with Bader charges (9 atoms, 396 k-points): 55 s on 4 vCPUs (Intel Xeon)."]}}